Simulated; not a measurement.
{"material": "P4/mmm NbRu(101) on Fd-3m YIr₂(110)", "family": "joints between two conductors", "design": {"substrate": "YIr2", "film": "NbRu", "fit": 1}, "method": "One abrupt interface between two stoichiometric slabs in vacuum, at 0 K, with the film strained to the substrate. Indices are on the axes of each space group's standard setting. Each crystal was relaxed beforehand in r²SCAN+rVV10 in VASP. The learned potential PET-MAD ranked its faces and endings, and with D3 chose the arrangement, and but for magnetic metals and some other magnets set the film's thinning and inner displacements and each slab's far face, which DFT holds as they are. r²SCAN+rVV10 in our DFT code (PAW, 480 eV, dipole correction) relaxed up to 6 Å on each side of the interface, and the same atoms of each slab alone, for up to three pairs of endings. The values are those of the pair with the highest work of separation less the cost of its two cuts, which is the potential's less what the bare slabs gain in DFT.", "check_against_measurements": {"summary": "The works were compared with published values for 30 pairs. The 6 pairs of solid elements, whose values rest on estimated surface energies, were 0.27 J/m² off (root mean square), but the 24 of a metal on a carbide, nitride or boride, mostly measured as liquid drops and then raised by 28% (the median by which the solid metals' calculated surface energies exceed their liquids' measured surface tensions), were 1.3 J/m² too high on average, and their differences hardly beat predicting none (1.15 against 1.26 J/m²). The work functions of 41 faces, nearly all of elements, were 0.31 eV off, and 0.11 eV too low on average. Works between other compounds, and the distance, are unchecked. About a fifth of the library was added after this comparison: most of its magnets, ordered alloys and semimetals, every crystal of over 24 atoms, and those with Pr, Nd or a noble gas.", "properties": {"work of separation": {"bar": "missed, with an error in a change of 1.18 J/m², against a bar of 0.45 and 1.44 for predicting no change", "least_change_taken_as_resolved": "1.45 J/m²"}, "contact potential": {"bar": "missed, with an error in a change of 0.41 eV, against a bar of 0.30 and 0.82 for predicting no change", "least_change_taken_as_resolved": "0.45 eV"}}}, "warnings": ["Nothing tests how far the two crystals would react in time, or whether this interface could be grown. Other faces, endings or oxygen contents can give very different values."], "substrate": {"formula": "YIr2", "space_group": "Fd-3m", "lattice_lengths_A": [7.514, 7.514, 7.514], "face": "(110)", "cells_in_the_ending": 1, "outer_planes_before_relaxing": "Ir₂, Y₂Ir₂ at 1.3 Å, Ir₂ at 2.7 Å", "on_the_relaxed_bare_face": "each element's outermost atom lies at a depth of 0.0 Å for Ir and 1.0 Å for Y", "bare_work_function_eV": 4.53}, "film": {"formula": "NbRu", "space_group": "P4/mmm", "lattice_lengths_A": [3.039, 3.039, 3.399], "face": "(101)", "cells_in_the_ending": 1, "outer_planes_before_relaxing": "NbRu, NbRu at 2.3 Å", "on_the_relaxed_bare_face": "each element's outermost atom lies at a depth of 0.0 Å for Nb and 0.3 Å for Ru", "note": "The lattice lengths are the unstrained crystal's, and the bare levels the strained film's.", "bare_work_function_eV": 4.41}, "fit": "3 cells of NbRu(101) on 1 of YIr₂(110), with [1-1-1] along [1-10], in 39.9 Å² and 66 atoms; the film is strained by +0.9% and −4.9% in the plane and +2.7% along its normal", "values": {"work_of_separation_J_per_m2": 4.47, "shortest_distance_across_A": 2.52, "contact_potential_eV": -0.11}, "standard_errors": {}, "definitions": {"work_of_separation_J_per_m2": "The energy to part the interface into two relaxed slabs, with the film still strained.", "shortest_distance_across_A": "The shortest distance between an atom of the substrate and one of the film.", "contact_potential_eV": "The film's work function less the substrate's, on the bare faces that join."}, "search": ["the learned potential PET-MAD, with D3's dispersion, relaxed 32 placings of 3 pairs of endings, and has a work of separation of 4.86 J/m² for this one", "YIr₂ ends, before relaxing and in one cell of its face, in Ir₂, Y₂Ir₂ at 1.3 Å, Ir₂ at 2.7 Å", "NbRu ends, before relaxing and in one cell of its face, in NbRu, NbRu at 2.3 Å"], "other_endings": ["in the same DFT with YIr₂ ending in Ir, Y₂Ir₂ at 1.3 Å, Ir₂ at 2.7 Å (the cut goes through a plane of Ir₂, and leaves it partly filled, with Ir), which ranks 0.30 J/m² behind: contact potential +0.19 eV and work of separation 4.07 J/m², with a bare work function of 4.22 eV for YIr₂ and Nb–Ir nearest across (its joined cell's furthest atom, of Nb, moved 0.83 Å)", "in the same DFT with YIr₂ ending in Y₂Ir₂, Ir₂ at 1.3 Å, Y₂Ir₂ at 2.7 Å, which ranks 0.75 J/m² behind: contact potential +0.78 eV and work of separation 3.69 J/m², with a bare work function of 3.63 eV for YIr₂ and Nb–Ir nearest across (its joined cell's furthest atom, of Nb, moved 0.41 Å)"], "bonding": "shortest distance across 2.52 Å (Ru–Ir, the film's atom first); contacts within 1.17 times their covalent radii and 0.7 Å of both atoms' shortest: Ru–Ir 10.0 per nm² at 2.52–2.94 Å, Nb–Ir 17.5 per nm² at 2.54–3.06 Å, Nb–Y 2.5 per nm² at 3.17 Å, Ru–Y 2.5 per nm² at 3.32 Å", "structure": {"cell_A": [[5.313, 0.0, 0.0], [0.0, 7.514, 0.0], [0.0, 0.0, 38.4]], "symbols": "Y Y Ir Ir Ir Ir Y Y Ir Ir Ir Ir Y Y Ir Ir Ir Ir Y Y Ir Ir Ir Ir Y Y Ir Ir Ir Ir Nb Ru Nb Ru Nb Ru Nb Ru Nb Ru Nb Ru Nb Ru Nb Ru Nb Ru Nb Ru Nb Ru Nb Ru Nb Ru Nb Ru Nb Ru Nb Ru Nb Ru Nb Ru", "substrate_atoms": 30, "positions_from_the_learned_potential_A": [[0.01, 2.04, 6.57], [2.67, 7.36, 6.57], [3.99, 4.69, 6.75], [1.33, 4.7, 6.75], [2.66, 2.73, 7.71], [0.0, 6.66, 7.71], [2.66, 5.63, 9.22], [0.0, 3.77, 9.22], [1.33, 0.94, 9.15], [3.99, 0.94, 9.15], [0.0, 6.58, 10.44], [2.66, 2.81, 10.44], [0.0, 1.88, 11.8], [2.66, 0.0, 11.8], [3.98, 4.7, 11.8], [1.33, 4.7, 11.8], [2.66, 2.82, 13.13], [0.0, 6.57, 13.13], [2.65, 5.63, 14.45], [5.3, 3.78, 14.49], [1.33, 0.93, 14.47], [3.98, 0.92, 14.49], [0.02, 6.47, 15.78], [2.64, 2.92, 15.75], [0.02, 1.87, 17.05], [2.64, 7.43, 17.11], [4.0, 4.66, 17.33], [1.35, 4.73, 17.45], [2.71, 2.56, 18.29], [5.25, 6.83, 18.35], [2.28, 1.97, 31.83], [1.39, 4.46, 31.59], [0.51, 3.22, 29.44], [3.17, 3.21, 29.56], [2.22, 2.0, 27.16], [1.34, 4.5, 27.16], [0.06, 3.53, 24.93], [2.71, 3.51, 24.71], [1.78, 2.3, 22.48], [0.9, 4.82, 22.58], [5.24, 3.73, 19.6], [2.58, 3.64, 20.56], [4.05, 4.47, 31.83], [3.17, 6.97, 31.59], [2.28, 5.72, 29.44], [4.94, 5.72, 29.56], [3.99, 4.5, 27.16], [3.11, 7.01, 27.16], [1.8, 6.04, 24.91], [4.46, 6.07, 24.7], [3.57, 4.77, 22.6], [2.66, 7.32, 22.51], [1.77, 6.02, 20.04], [4.36, 5.96, 20.57], [0.51, 6.98, 31.83], [4.94, 1.96, 31.59], [4.05, 0.71, 29.44], [1.4, 0.71, 29.56], [0.45, 7.01, 27.16], [4.88, 2.0, 27.16], [3.6, 1.03, 24.87], [0.93, 1.03, 24.71], [0.05, 7.32, 22.45], [4.49, 2.28, 22.47], [3.75, 1.01, 20.01], [1.04, 1.2, 20.2]], "relaxed_positions_A": [[0.01, 2.04, 6.57], [2.67, 7.36, 6.57], [3.99, 4.69, 6.75], [1.33, 4.7, 6.75], [2.66, 2.73, 7.71], [0.0, 6.66, 7.71], [2.66, 5.63, 9.22], [0.0, 3.77, 9.22], [1.33, 0.94, 9.15], [3.99, 0.94, 9.15], [0.0, 6.58, 10.44], [2.66, 2.81, 10.44], [0.0, 1.88, 11.8], [2.66, 0.0, 11.8], [3.98, 4.7, 11.8], [1.33, 4.7, 11.8], [2.66, 2.82, 13.13], [0.0, 6.57, 13.13], [2.66, 5.63, 14.46], [5.31, 3.78, 14.51], [1.35, 0.92, 14.46], [3.99, 0.92, 14.5], [0.03, 6.5, 15.76], [2.63, 2.91, 15.73], [0.05, 1.86, 17.08], [2.67, 7.41, 17.15], [4.04, 4.63, 17.23], [1.37, 4.68, 17.39], [2.79, 2.6, 18.31], [5.29, 6.78, 18.34], [2.26, 1.97, 31.85], [1.38, 4.46, 31.61], [0.49, 3.22, 29.46], [3.15, 3.21, 29.58], [2.21, 2.0, 27.18], [1.32, 4.5, 27.18], [0.04, 3.52, 24.96], [2.68, 3.5, 24.71], [1.72, 2.3, 22.5], [0.87, 4.82, 22.59], [5.24, 3.71, 19.66], [2.53, 3.67, 20.58], [4.03, 4.47, 31.85], [3.15, 6.97, 31.61], [2.26, 5.72, 29.46], [4.92, 5.72, 29.58], [3.98, 4.5, 27.18], [3.09, 7.01, 27.18], [1.79, 6.03, 24.94], [4.43, 6.06, 24.71], [3.55, 4.77, 22.61], [2.61, 7.33, 22.53], [1.72, 6.07, 20.1], [4.32, 5.99, 20.57], [0.49, 6.98, 31.85], [4.92, 1.96, 31.61], [4.03, 0.71, 29.46], [1.38, 0.71, 29.58], [0.44, 7.01, 27.18], [4.86, 2.0, 27.18], [3.58, 1.02, 24.91], [0.91, 1.02, 24.72], [0.01, 7.31, 22.49], [4.44, 2.27, 22.49], [3.71, 1.04, 20.09], [1.02, 1.19, 20.19]], "largest_force_eV_per_A": 0.07}, "run_times": ["structure search with the learned potential PET-MAD and D3 (66 atoms): 133 s on 16 vCPUs (AMD EPYC).", "r²SCAN+rVV10 relaxation of a slab in our DFT code, 7 runs (30 to 66 atoms): 27 to 317 s each on 16 vCPUs (AMD EPYC, Intel Xeon).", "r²SCAN+rVV10 single point of a slab in our DFT code, 7 runs (30 to 66 atoms): 25 to 127 s each on 16 vCPUs (AMD EPYC, Intel Xeon)."]}